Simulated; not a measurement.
{"material": "amorphous Si₅₄Al₄₆ oxide", "nominal_atomic_percent": {"Al": 16.61, "O": 63.9, "Si": 19.49}, "how_its_cells_were_made": "The learned potential PET-MAD-S 1.6 cooled 6 melts of about 97 atoms (starting temperature 3800 to 4200 K) at 84 to 92 K/ps, with its pressure corrected to DFT's, to 45% of their starting temperature, and then to 300 K in a few ps. VASP, in r²SCAN+rVV10 without spin, then relaxed each glass's atoms and volume at 0 K. Springs kept the hot anions from pairing. So fast a quench leaves more disorder than a real glass has, and the composition may really crystallise or unmix.", "cell": "Number 2 of 6. One cell's values scatter about the glass's.", "atoms_in_the_cell": {"Al": 16, "O": 62, "Si": 19}, "structure": {"method": "A learned potential's quench, last relaxed in r²SCAN+rVV10 by our DFT code.", "cubic_cell_side_angstrom": 10.844, "positions_angstrom": {"Al": [[2.22, 4.24, 9.45], [1.35, 0.73, 2.97], [1.85, 6.02, 1.44], [0.45, 0.76, 0.33], [8.83, 2.35, 10.22], [1.48, 8.56, 5.62], [0.84, 6.28, 4.45], [6.86, 6.59, 2.15], [7.06, 2.71, 1.49], [1.92, 10.23, 8.62], [0.63, 7.2, 7.92], [9.86, 5.3, 2.53], [5.05, 10.26, 9.31], [7.4, 4.59, 9.47], [8.87, 1.28, 5.33], [5.97, 10.57, 6.22]], "O": [[1.39, 2.04, 1.63], [9.89, 5.37, 4.34], [9.07, 3.89, 9.14], [4.63, 0.76, 6.05], [7.36, 3.87, 2.82], [7.79, 6.17, 10.0], [9.7, 4.61, 6.8], [9.51, 8.17, 10.5], [6.52, 7.32, 3.62], [7.39, 5.06, 5.2], [7.1, 7.94, 0.9], [10.29, 6.23, 8.69], [6.28, 1.19, 1.97], [5.61, 5.65, 1.5], [0.43, 9.88, 5.64], [10.18, 10.68, 10.24], [3.8, 0.94, 0.98], [8.53, 3.04, 5.0], [8.65, 6.3, 1.65], [4.82, 7.1, 8.16], [0.88, 4.06, 8.38], [2.38, 7.68, 1.45], [7.67, 0.45, 6.41], [8.61, 1.73, 1.17], [6.07, 10.02, 10.67], [4.28, 0.95, 9.26], [7.3, 3.34, 10.72], [10.24, 3.8, 1.85], [8.74, 0.7, 3.72], [6.0, 2.55, 4.84], [2.21, 5.28, 4.77], [10.65, 0.24, 1.99], [3.48, 3.1, 5.5], [8.11, 1.26, 9.02], [8.23, 10.04, 1.57], [6.25, 10.27, 7.99], [2.21, 6.96, 8.59], [1.91, 0.27, 10.21], [3.96, 8.21, 3.57], [1.22, 4.74, 0.21], [3.75, 4.79, 8.93], [5.01, 3.2, 1.72], [1.53, 7.94, 3.98], [5.88, 9.3, 5.13], [2.9, 8.53, 6.62], [0.57, 7.1, 6.14], [10.67, 2.37, 10.59], [6.27, 4.77, 8.2], [2.23, 10.1, 2.65], [0.54, 6.1, 2.61], [4.02, 1.44, 3.52], [3.06, 4.94, 1.93], [5.75, 9.54, 2.45], [4.38, 5.36, 6.38], [4.75, 4.73, 3.89], [3.54, 9.3, 8.91], [8.76, 9.6, 8.33], [10.23, 1.33, 6.36], [1.72, 0.5, 7.34], [1.33, 1.23, 4.61], [0.49, 8.96, 8.64], [2.6, 2.77, 10.27]], "Si": [[4.58, 4.7, 2.25], [10.26, 4.67, 8.32], [9.92, 9.35, 9.44], [3.22, 1.34, 10.37], [7.01, 3.68, 4.38], [4.46, 1.94, 5.02], [3.63, 4.68, 5.14], [3.41, 7.87, 8.01], [0.59, 3.31, 0.89], [7.82, 0.05, 8.05], [4.74, 1.6, 2.09], [8.39, 7.16, 0.19], [0.77, 0.58, 6.01], [9.02, 0.48, 2.17], [8.95, 4.61, 5.44], [4.83, 5.44, 7.95], [2.55, 8.54, 2.8], [6.73, 9.58, 1.19], [5.53, 8.58, 3.76]]}}, "density": {"method": "The volume that VASP's r²SCAN+rVV10 gave after the learned potential's quench.", "known_error": "It was 4% from the measured density (root mean square) in 45 oxide glasses and dense films.", "g_per_cm3": 2.55}, "thermal_conductivity": {"method": "Calculated by the harmonic theory of Allen and Feldman, in r²SCAN+rVV10 without spin, by our plane-wave PAW DFT code. That relaxed the cell's atoms again at its volume, to 0.003 eV/Å, and found its force constants by perturbation theory, at 500 eV and Γ. They were interpolated to 4×4×4 wavevectors, with the long-ranged forces of the Born charges. A mode's diffusivity sums its couplings to the others by the heat flux, and we gave that sum's delta function a Gaussian's standard deviation of 1.5 meV, which is four spacings of the lower half of the modes. The modes have Bose–Einstein statistics, and the structure is frozen at every temperature. Anharmonicity, the long free paths of sound waves, any electrons' heat and a film's interfaces are left out.", "known_error": "It usually reads low, and it failed its check on films. For about 55 bulk oxide glasses at room temperature, it gave a median 0.8 of the measured value, and 0.65 to 1.1 for eight in ten. About a quarter of those were measured as diffusivities, which we multiplied by our own heat capacities. For 19 oxide and nitride films the median was 0.8 too, but that range was 0.5 to 1.6, and it predicted the changes between one laboratory's films no better than assuming none. In–Zn and In–Ga–Zn oxides read 0.45 to 0.75, and no oxide of Hf or Zr could be checked. Other temperatures are nearly unchecked, and the cold values can be much lower still, as Si₃N₄'s was at 100 K.", "at_300_k_w_per_m_k": 0.94, "along_x_y_and_z_at_300_k_w_per_m_k": [0.945, 0.911, 0.963], "by_temperature_w_per_m_k": {"100 K": 0.435, "150 K": 0.627, "200 K": 0.765, "250 K": 0.865, "300 K": 0.94, "400 K": 1.04, "500 K": 1.1, "600 K": 1.14}}, "dielectric_response": {"method": "Perturbation theory in r²SCAN+rVV10 by our DFT code, on a shifted 2×2×2 mesh, with the ions' part from the harmonic modes at Γ. One soft mode can dominate that part in a cell.", "known_error": "These weren't themselves checked against measurements. In 356 oxide cells both constants were a median 2% above those of a method in VASP, whose static constant erred by about 25% against measured oxides. That one was 1.6 to 1.8 times too high for five of nine films with much La or Zr, and only 0.4 to 0.6 of the four highest measured constants, those of Nb₂O₅, SrTa₂O₆, LaLuO₃ and a bismuth borate.", "electronic_dielectric_constant": 2.39, "static_dielectric_constant": 5.57, "mean_born_charges_e": {"Al": 2.73, "O": -1.67, "Si": 3.16}}, "run_times": ["r²SCAN+rVV10 relaxation, perturbation theory with a field and Allen–Feldman sums in our DFT code (97 atoms): 376 s on 16 vCPUs (AMD EPYC)."]}